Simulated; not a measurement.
{"formula": "SnF2", "space_group": "P-3m1", "property": "band gap", "method": {"name": "HSE06, without phonons or spin–orbit coupling, but for the values that name the coupling", "program": "dft"}, "notes": ["HSE06's band edges were sought on its k-mesh, at points where the ground state's bands lie at or near their edges, and where its own levels pointed to a narrower gap. So a place that symmetry doesn't fix is usually taken from those bands, and is only rough.", "The change that spin–orbit coupling makes to the gap is from HSE06 made self-consistent with it.", "Coordinates of k are in the reciprocal axes of the conventional cell."], "values": {"band_gap_eV": 4.02, "gap_type": "indirect", "valence_top_at": "Γ", "conduction_bottom_at": "L", "least_direct_gap_eV": 4.49, "least_direct_gap_at": "near k = (0.37, 0.01, 0.45)", "band_gap_with_spin_orbit_eV": 4.0, "least_direct_gap_with_spin_orbit_eV": 4.46}, "structure": {"cell": {"a": 6.397, "c": 4.449}, "sites": [["Sn", "1a", 0, 0, 0], ["Sn", "2d", "1/3", "2/3", 0.4375], ["F", "6i", 0.1864, 0.8136, 0.7298]], "relaxed_in": "r²SCAN+rVV10", "starting_structure": "a calculated one from the Alexandria database"}, "ground_state": {"method": "r²SCAN+rVV10", "program": "dft", "energy_above_hull_meV_per_atom": 111, "band_gap_eV": 3.36, "band_gap_with_spin_orbit_eV": 3.34, "magnetic_order": "none"}, "notes_on_the_results": {"notes": ["The remaining notes are on the crystal's structure and ground state.", "The crystal lies 111 meV per atom above another structure of this formula, one from our own calculations in space group Pbcn.", "Another structure of this formula, a measured one (COD 1523455) in space group C2/c, lies 106 meV per atom below the crystal."], "on_the_method": {"known_error": "In our tests on ten ionic halides to which it gave 4 to 6 eV, HSE06 was 1.1 to 2.6 eV narrower than the measured band gap."}}, "run_times": {"this_property": ["HSE06 single point with band energies, 2 runs (9 atoms, 36 k-points): 7 s (bands at 2 k-points) and 22 s (bands at 4 k-points) on 16 vCPUs.", "HSE06+SOC single point with band energies (9 atoms, 36 k-points, bands at 2 k-points): 40 s on 16 vCPUs (AMD EPYC).", "Together these used 18 vCPU-minutes."]}}